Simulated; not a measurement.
{"formula": "C11H12Cl2N2OS", "space_group": "P-1", "property": "band gap", "method": {"name": "HSE06, without phonons or spin–orbit coupling, but for the values that name the coupling", "program": "dft", "known_error": "In our tests on crystals of molecules or rare-gas atoms, HSE06's gap was 2 to 4.6 eV narrower than our G₀W₀'s and 3.8 narrower than one measured band gap, though 0.3 above one edge of absorption."}, "notes": ["HSE06's band edges were sought on its k-mesh, at points where the ground state's bands lie at or near their edges, and where its own levels pointed to a narrower gap. So a place that symmetry doesn't fix is usually taken from those bands, and is only rough.", "Coordinates of k are in the reciprocal axes of the conventional cell."], "structure": {"cell": {"a": 5.958, "b": 10.877, "c": 11.065, "alpha": 110.42, "beta": 99.83, "gamma": 105.28}, "sites": [["C", "2i", -0.0028, 0.343, 0.0955], ["C", "2i", 0.0411, 0.4847, 0.3264], ["C", "2i", 0.1178, 0.3965, 0.2319], ["C", "2i", 0.1406, 0.2502, 0.5724], ["C", "2i", 0.157, 0.4805, 0.7158], ["C", "2i", 0.2007, 0.6207, 0.9467], ["C", "2i", 0.2785, 0.5326, 0.8519], ["C", "2i", 0.2786, 0.9637, 0.826], ["C", "2i", 0.3491, 0.8457, 0.7387], ["C", "2i", 0.3931, 0.2168, 0.4152], ["C", "2i", 0.4492, 0.101, 0.3174], ["H", "2i", 0.1373, 0.5282, 0.4325], ["H", "2i", 0.1331, 0.9239, 0.8655], ["H", "2i", 0.1631, 0.0659, 0.4536], ["H", "2i", 0.1913, 0.7684, 0.6546], ["H", "2i", 0.2712, 0.3678, 0.2632], ["H", "2i", 0.2163, 0.0184, 0.7683], ["H", "2i", 0.2808, 0.0303, 0.2365], ["H", "2i", 0.3613, 0.4287, 0.5763], ["H", "2i", 0.4302, 0.5031, 0.8841], ["H", "2i", 0.433, 0.0416, 0.9119], ["H", "2i", 0.4057, 0.7896, 0.7963], ["H", "2i", 0.5014, 0.9615, 0.6304], ["O", "2i", 0.48, 0.3405, 0.4357], ["N", "2i", 0.2364, 0.3897, 0.6186], ["N", "2i", 0.2316, 0.172, 0.4793], ["S", "2i", 0.0798, 0.8307, 0.3768], ["Cl", "2i", 0.0979, 0.2335, 0.9809], ["Cl", "2i", 0.3459, 0.682, 0.1159]], "relaxed_in": "r²SCAN+rVV10", "starting_structure": "a measured one from the Crystallography Open Database"}, "values": {"band_gap_eV": 4.13, "gap_type": "indirect", "valence_top_at": "zone-boundary point k = (0, 0.5, 0)", "conduction_bottom_at": "zone-boundary point k = (0.5, −0.5, 0)", "least_direct_gap_eV": 4.16, "least_direct_gap_at": "near k = (−0.38, 0.21, 0.33)", "band_gap_with_spin_orbit_eV": 4.13}, "ground_state": {"method": "r²SCAN+rVV10", "program": "dft", "energy_above_hull_meV_per_atom": 251, "band_gap_eV": 3.25, "magnetic_order": "none"}, "notes_on_the_results": {"notes": ["Spin–orbit coupling doesn't change the gap in r²SCAN on this structure, and so is taken not to change HSE06's.", "The remaining notes are on the crystal's structure and ground state.", "Its volume ends 7% smaller than in the measured structure from which it began. The calculation leaves out thermal and zero-point expansion."]}, "run_times": {"this_property": ["HSE06 single point with band energies (58 atoms, 12 k-points, bands at 5 k-points): 30 s on 32 vCPUs (Intel Xeon).", "r²SCAN single point, 2 runs (58 atoms): 7 s (24 k-points) and 30 s (90 k-points) on 16 vCPUs.", "r²SCAN single point with band energies, 2 runs (58 atoms, 24 k-points): 25 s (bands at 44 k-points) and 48 s (bands at 82 k-points) on 16 vCPUs (Intel Xeon).", "r²SCAN+SOC single point with band energies (58 atoms, 24 k-points, with a search for the band edges over many further k-points): 21 s on 16 vCPUs (AMD EPYC).", "Together these used 51 vCPU-minutes.", "Of these, the runs added for a study of the band edges with spin–orbit coupling (methods run: r²SCAN, r²SCAN+SOC) used 35 vCPU-minutes.", "A calculation may also rest on runs that weren't added for it."]}}